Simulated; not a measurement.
{"formula": "CaSi3", "space_group": "I4/mmm", "property": "phonon-limited electrical resistivity", "method": {"name": "Harmonic phonons and their coupling to the electrons by linear response in r²SCAN, without spin–orbit coupling, and then the Boltzmann equation, whose result our own script scales to the converged plasma energy", "program": "dft", "known_error": "In our tests it gave 0.35 to 1.6 times the measured resistivities of 37 compounds, and typically 0.85 times."}, "notes": ["The mesh of phonons stands for a supercell 11 Å wide. The electrons' smearing of 0.4 eV, with which the phonons were calculated, can hide a weak charge-density wave. For the sums over the Fermi surface, the phonons and their coupling were interpolated onto a much denser mesh.", "The resistivity that is given without an axis is the inverse of the conductivity's mean over directions, the mean free path is a mean too, and the plasma energy a root mean square.", "In our tests on 20 superconductors, λ in r²SCAN was typically 1.5 times the value inferred from experiment."], "caution": "Some of these results are doubtful; see the notes after them.", "values": {"resistivity_300K_microohm_cm": 28, "resistivity_by_axis_300K_microohm_cm": {"a": 22, "c": 69}, "resistivity_rise_300K_percent_per_K": 0.39, "resistivity_77K_microohm_cm": 3.3, "resistivity_of_8nm_wire_along_best_of_three_axes_300K_microohm_cm": 34, "current_weighted_mean_free_path_300K_nm": 6.8, "drude_lifetime_300K_fs": 8.2, "electronic_thermal_conductivity_by_wiedemann_franz_300K_W_per_m_K": 26, "plasma_energy_eV": 4.6, "plasma_energy_by_axis_eV": {"a": 5.2, "c": 2.9}, "root_mean_square_fermi_speed_1e6_m_per_s": 0.73, "states_of_both_spins_at_fermi_level_per_eV_per_atom": 0.28, "electron_phonon_coupling_lambda": 0.52, "transport_electron_phonon_coupling": 0.55, "phonon_energy_below_which_half_of_the_transport_coupling_lies_meV": 21, "phonon_energy_below_which_half_of_the_resistivity_at_77K_lies_meV": 18}, "structure": {"cell": {"a": 7.215, "c": 11.397}, "sites": [["Ca", "4d", 0, 0.5, 0.25], ["Ca", "4e", 0, 0, 0.177], ["Si", "8i", 0.3353, 0, 0], ["Si", "16m", 0.188, 0.188, 0.3959]], "relaxed_in": "r²SCAN", "starting_structure": "a calculated one from the Materials Project"}, "ground_state": {"method": "r²SCAN", "program": "dft", "energy_above_hull_meV_per_atom": 163, "magnetic_order": "none"}, "notes_on_the_results": {"notes": ["In μΩ cm, the resistivity is 1207 times the transport coupling, λ_tr, over the square of the plasma energy in eV, times 0.92 for how fully 300 K excites the phonons, and times 0.97 for the rest: the current favours the states that scatter least, and the bands change within kT of the Fermi level. The rise with temperature and the value at 77 K are by Ziman's formula, which at 77 K lay 10 to 80% above the full Boltzmann equation in our tests.", "The wire is a square one along a, the best of three directions at right angles, whose walls scatter every electron diffusely. Wires in other directions may differ: in our two tests on cubic metals, they gave up to 7% more in NiAl, and about twice as much in ReO₃.", "The mean free path isn't scaled to the converged plasma energy, and its convergence with the mesh for the Fermi surface wasn't checked. With an eighth of the points on the mesh for the Fermi surface, the resistivity comes out within 1%, and the wire's differs by 6%. The full mesh's density of states is within 3% of the converged one. The phonons' own mesh wasn't refined. The phonons were calculated directly at none of the wavevectors that would double the primitive cell, so an instability there could be missed."]}, "run_times": {"this_property": ["r²SCAN single point, 2 runs (16 atoms): 6 s (32 k-points) and 24 s (7×7×7 k-mesh) on 4 vCPUs.", "r²SCAN relaxation (16 atoms, 5×5×5 k-mesh, 4 steps): 7 s on 16 vCPUs (AMD EPYC).", "r²SCAN DFPT electron–phonon coupling with its ground state, Boltzmann resistivity and Eliashberg equations (16 atoms, 243 k-points, 9-point q-mesh, 4,608-point fine k- and q-mesh): 10 h on 60 vCPUs (Intel Xeon).", "Together these used 608 vCPU-hours."]}}